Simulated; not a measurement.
{"formula": "BaMn2Ti2O7", "space_group": "Imm2", "property": "magnetic ground state among collinear orders", "method": {"name": "r²SCAN+U (U = 1.7 eV on Mn and 1.4 eV on Ti)", "program": "dft", "known_error": "On oxides and halides with a U in our tests, it told rightly whether a magnet has a net moment or is an antiferromagnet in 158 of 184, missed measured ordered moments by 0.3 μB on average, and gave an order to 10 of 11 that really have none. Its competing phases and elements may have used one too. Put on one zero, their energies agreed within 0.13 meV per atom in nine of ten, but about one magnetic run in fifty ended in another state."}, "notes": ["The moments are spins alone, and a site's is that within a sphere whose radius is about 0.4 of its atom's shortest bond.", "A label such as O2 counts that element's sites, in the structure's order.", "In our tests on oxides of divalent Mn or Ni, the gap in r²SCAN with a U was mostly too narrow, by up to 1.8 eV."], "caution": "Some of these results are doubtful; see the notes after them.", "values": {"magnetic_order": "antiferromagnetic", "kind_of_order_is_decided_in_this_method": true, "net_moment_μB_per_formula_unit": 0.0, "site_moments_μB": {"Mn": [4.08, -4.08], "O2": [0.03, -0.03]}, "list_of_orders": [{"order": "the ground state's order (spins opposed in all of the Mn–Mn pairs at 3.28 Å, none at 3.90 Å, none at 5.21 Å and all at 7.51 Å)", "energy_meV_per_magnetic_atom": -49}, {"order": "spins opposed in all of the Mn–Mn pairs at 3.28 Å, none at 3.90 Å, none at 5.21 Å and none at 7.51 Å", "energy_meV_per_magnetic_atom": -49}, {"order": "spins opposed in 3/4 of the Mn–Mn pairs at 3.28 Å, half at 3.90 Å, half at 5.21 Å and all at 7.51 Å", "energy_meV_per_magnetic_atom": -49}, {"order": "spins opposed in half of the Mn–Mn pairs at 3.28 Å, all at 3.90 Å, all at 5.21 Å and all at 7.51 Å", "energy_meV_per_magnetic_atom": -48}, {"order": "parallel spins", "energy_meV_per_magnetic_atom": 0}]}, "structure": {"cell": {"a": 3.892, "b": 15.93, "c": 5.184}, "sites": [["Ba", "2a", 0, 0, 0], ["Mn", "4d", 0, 0.2626, 0.4666], ["Ti", "4d", 0, 0.3882, 0.9871], ["O", "2b", 0, 0.5, 0.8574], ["O", "4d", 0, 0.1176, 0.4253], ["O", "4d", 0, 0.2725, 0.8643], ["O", "4d", 0, 0.3883, 0.3318]], "relaxed_in": "r²SCAN+U (U = 1.7 eV on Mn and 1.4 eV on Ti)", "starting_structure": "a calculated one from the Alexandria database"}, "ground_state": {"method": "r²SCAN+U", "program": "dft", "energy_above_hull_meV_per_atom": 47}, "notes_on_the_results": {"notes": ["By their coarse meshes of k-points, the list's energies can be several meV off.", "Spins are opposed in all of the Mn–Mn pairs at 3.27 Å and in none at 3.89 Å. The spins form alternating (011) layers, 2.3 to 2.6 Å apart.", "This is the lowest state found from 11 collinear starts. The list's distances and energies, per Mn, are from rougher runs with fewer k-points, on the structure relaxed from parallel spins. With the two compared states relaxed and with the full k-points, this state lies 53 meV per Mn below parallel spins. The list leaves out further states, from −47 up."]}}